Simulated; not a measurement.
{"formula": "BiAuOSe", "space_group": "P2_1", "property": "band gap under pressure", "method": {"name": "r²SCAN, from cells of slightly less and more volume with the shape and atoms relaxed, at 0 K", "program": "dft", "known_error": "In our tests of r²SCAN on nine mostly stiff crystals without moments, the gap's dE/d ln V was on average 1.0 eV from the measured one and its dE/dP 7 meV per GPa, though a soft crystal's error per GPa can be many times that."}, "notes": ["The slopes leave out spin–orbit coupling, which can change them.", "The remaining notes are on the crystal's structure and ground state.", "Without spin–orbit coupling, the gap in r²SCAN of a compound of Pb, Bi or Po can be far wider than the real one, as it is in PbTe and Bi₂Te₃.", "With spin–orbit coupling a gap in r²SCAN is usually too narrow, so it needn't be nearer the real one than the gap without."], "caution": "Some of these results are doubtful; see the notes after them.", "structure": {"cell": {"a": 5.781, "b": 5.786, "c": 10.839, "beta": 94.32}, "sites": [["Bi", "2a", -0.0299, 0, 0.1237], ["Bi", "2a", 0.486, 0.9988, 0.8953], ["Au", "2a", 0.1318, 0.4917, 0.4926], ["Au", "2a", 0.351, 0.2193, 0.3097], ["O", "2a", 0.2589, 0.2623, 0.9938], ["O", "2a", 0.2631, 0.7389, 0.9888], ["Se", "2a", 0.0273, 0.5031, 0.2693], ["Se", "2a", 0.3542, 0.4261, 0.6892]], "relaxed_in": "r²SCAN", "starting_structure": "a calculated one from the Open Quantum Materials Database"}, "values": {"gap_slope_with_pressure_meV_per_GPa": null, "gap_slope_with_log_volume_eV": null, "least_direct_gap_slope_with_log_volume_eV": null, "hydrostatic_bulk_modulus_GPa": null}, "ground_state": {"method": "r²SCAN", "program": "dft", "energy_above_hull_meV_per_atom": 78, "band_gap_eV": 1.41, "band_gap_with_spin_orbit_eV": 1.14, "magnetic_order": "none"}, "notes_on_the_results": {"notes": ["Under pressure the structure rearranges, with atoms moving by up to 0.12 Å, so the numbers that follow may be far off, and don't count as results. With 2% less and more volume (steps of 0.02 in ln V), and the shape and atoms relaxed, the pressure changes by +0.22 and −0.37 GPa, which is a bulk modulus of 14.8 GPa. Each 1% of volume changes a by 0.44%, b by 0.10% and c by 0.55%, and the angles too. The r²SCAN gap changes by −52 meV when squeezed and by +72 meV when stretched. Those make no single slope. The squeezed side alone gives a dE/d ln V of 2.59 eV and the stretched side 3.59, and neither counts as a result. The least direct gap changes by −52 meV when squeezed and by +72 meV when stretched. Those make no single slope. The squeezed side alone gives a dE/d ln V of 2.59 eV and the stretched side 3.59, and neither counts as a result."]}, "run_times": {"this_property": ["r²SCAN relaxation in a fixed cell, 9 runs (16 atoms, 120 k-points): from 32 s (5 steps) to 1.9 min (6 steps) on 16 vCPUs, summing to 9.7 min.", "r²SCAN single point with band energies, 3 runs (16 atoms, 36 k-points): from 10 s (bands at 44 k-points) to 24 s (bands at 45 k-points) on 16 vCPUs, summing to 57 s.", "Together these used 2.8 vCPU-hours."]}}